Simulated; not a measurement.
{"formula": "Ir", "space_group": "P4_2/mnm", "property": "plasma frequency and Fermi velocity", "method": {"name": "r²SCAN", "program": "The DFT code and BoltzTraP2 26.3.1", "known_error": "In our tests on 28 metals, its plasma frequencies missed the measured ones by 13% in the median and were mostly too high, most of all in the magnets Fe and FeSn, at 1.7 and 2.6 times the measured."}, "notes": ["BoltzTraP2 interpolated the bands from 322 irreducible k-points. The sums over the Fermi surface are at 300 K, without spin–orbit coupling. The plasma frequency is Drude's, unscreened. All electrons are taken to have one mean free path λ, which isn't calculated. Correlations that make electrons heavier are left out."], "caution": "The crystal's structure or ground state is in some doubt; see the notes after the results.", "structure": {"cell": {"a": 4.628, "c": 2.694}, "sites": [["Ir", "4f", 0.2027, 0.2027, 0]], "relaxed_in": "r²SCAN", "starting_structure": "a calculated one from the Alexandria database"}, "values": {"plasma_frequency_eV": 6.42, "rms_fermi_velocity_1e5_m_per_s": 4.24, "resistivity_times_mean_free_path_1e-16_ohm_m2": 5.97, "lowest_plasma_frequency_eV": 5.92, "highest_plasma_frequency_eV": 7.33, "resistivity_times_mean_free_path_along_best_axis_1e-16_ohm_m2": 4.77, "resistivity_times_mean_free_path_along_worst_axis_1e-16_ohm_m2": 6.83}, "measured": ["Measured on Ir (Fm-3m): product of resistivity and mean free path 3.8 10⁻¹⁶ Ω m² (film, 295 K, by Fuchs' model, Fuchs-Sondheimer fit of resistivity against thickness)."], "ground_state": {"method": "r²SCAN", "program": "dft", "energy_above_hull_meV_per_atom": 153, "magnetic_order": "none"}, "notes_on_the_results": {"notes": ["The plasma frequency is 5.92 eV in the ab plane and 7.33 along c, with a root mean square of 6.42. On their own k-mesh, these sums have 1.27 states per eV and atom at the Fermi level.", "The resistivity times λ is 6.83 × 10⁻¹⁶ Ω m² in the ab plane and 4.77 along c, with a harmonic mean of 5.97.", "The remaining notes are on the crystal's structure and ground state.", "Another structure of this formula, a measured one (COD 9008470) in space group Fm-3m, lies 153 meV per atom below the crystal."]}, "run_times": {"this_property": ["r²SCAN single point with band energies, 3 runs (4 atoms, 720 k-points): from 10 s (bands at 130 k-points) to 13 s (bands at 320 k-points) on 4 vCPUs (AMD EPYC), summing to 35 s.", "BoltzTraP2, band interpolation and Boltzmann transport, 2 runs (4 atoms, 8 bands): 17 s (130 irreducible k-points) and 20 s (322 irreducible k-points) on 4 vCPUs (AMD EPYC).", "Together these used 4.8 vCPU-minutes."]}}